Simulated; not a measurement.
{"formula": "FrTl4Cl5", "space_group": "Immm", "property": "spin–orbit splittings at the band edges", "method": {"name": "r²SCAN with spin–orbit coupling", "program": "dft", "known_error": "In our tests on 11 semiconductors with no atom heavier than tellurium, r²SCAN's split-off energies were typically 5% under the measured ones (in Carrier and Wei, arXiv:cond-mat/0403409), while its gaps are usually too narrow, and its spin splittings have had only one test against measurement (Sakano et al., arXiv:1205.3005)."}, "notes": ["The bands, and so the gap, were made self-consistent with spin–orbit coupling, with no atom moved.", "The crystal has an inversion, which with time reversal keeps every level twofold, so no band's spins are split.", "Coordinates of k are in the reciprocal axes of the conventional cell.", "The remaining notes are on the crystal's structure and ground state.", "Nearly all the compounds of Fr from which the hull is built are copies of like elements' compounds, so a missing competing phase is likelier than usual.", "Without spin–orbit coupling, the gap in r²SCAN+rVV10 of a halide of Tl or Pb is typically about 10% too narrow.", "With spin–orbit coupling a gap in r²SCAN+rVV10 is usually too narrow, so it needn't be nearer the real one than the gap without."], "structure": {"cell": {"a": 4.566, "b": 6.54, "c": 23.036}, "sites": [["Fr", "2a", 0, 0, 0], ["Tl", "4i", 0, 0, 0.207], ["Tl", "4i", 0, 0, 0.3984], ["Cl", "2d", 0.5, 0, 0.5], ["Cl", "4j", 0.5, 0, 0.1146], ["Cl", "4j", 0.5, 0, 0.3061]], "relaxed_in": "r²SCAN+rVV10", "starting_structure": "a guess, made by putting other elements into another crystal's structure, with its cell estimated from like compounds, by learned potentials and a fit to DFT's volumes"}, "values": {"r²SCAN_gap_without_the_coupling_eV": 3.11, "r²SCAN_gap_with_the_coupling_eV": 2.86, "valence_top_at": "zone-boundary point k = (0.5, 0.5, 0.5)", "conduction_bottom_at": "near k = (0, 0.44, 0.99)", "valence_spin_splitting_meV": 0, "valence_spin_splitting_coefficient_α_eV_Å": 0, "conduction_spin_splitting_meV": 0, "conduction_spin_splitting_coefficient_α_eV_Å": 0}, "ground_state": {"method": "r²SCAN+rVV10", "program": "dft", "energy_above_hull_meV_per_atom": 52, "magnetic_order": "none"}, "notes_on_the_results": {"notes": ["Without the coupling, neither edge is a threefold level that lies clear of the other bands, so no split-off energy is given."]}, "run_times": {"this_property": ["r²SCAN single point, 2 runs (10 atoms): 11 s (25 k-points) and 31 s (120 k-points) on 4 vCPUs (Intel Xeon).", "r²SCAN single point with band energies, 3 runs (10 atoms, 25 k-points): from 11 s (bands at 8 k-points) to 30 s (bands at 53 k-points) on 4 vCPUs (Intel Xeon), summing to 58 s.", "r²SCAN+SOC single point with band energies (10 atoms, 25 k-points, with a search for the band edges over many further k-points): 4.5 min on 16 vCPUs (Intel Xeon).", "Together these used 78 vCPU-minutes."]}}